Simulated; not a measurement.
{"formula": "ScTaNb4", "space_group": "P-1", "property": "electric field gradients and quadrupole couplings", "method": {"name": "r²SCAN", "program": "dft", "known_error": "In our tests on 74 crystals, 83 quadrupole couplings of various elements lay typically 10% from the measured ones, and within 25% four times in five, though small ones can be far off."}, "notes": ["The gradients are for atoms at rest. Vzz is the tensor's principal value of largest size. A coupling is the size of eQVzz/h, for the isotope's tabulated quadrupole moment Q (Stone, IAEA, INDC(NDS)-0833, 2021). A site's number counts its element's sites in the structure's order.", "Spin–orbit coupling is left out, which can move the gradients at and beside Ta. In our tests it moved some heavy elements' by next to nothing, and Bi's in Bi₂Se₃ by over half."], "caution": "Some of these results are doubtful; see the notes after them.", "values": {"sites": {"Sc": {"Vzz_1e21_V_per_m2": -2.03, "asymmetry": 0.82, "isotope": "45Sc", "quadrupole_coupling_size_MHz": 10.8, "highest_NQR_line_MHz": 2.14}, "Ta": {"Vzz_1e21_V_per_m2": 10.4, "asymmetry": 0.58, "isotope": "181Ta", "quadrupole_coupling_size_MHz": 794, "highest_NQR_line_MHz": 164}, "Nb1": {"Vzz_1e21_V_per_m2": 4.96, "asymmetry": 0.84, "Vzz_axis": "at 32° to its shortest bond (to Nb)", "isotope": "93Nb", "quadrupole_coupling_size_MHz": 38.4, "highest_NQR_line_MHz": 6.02}, "Nb2": {"Vzz_1e21_V_per_m2": 10.2, "asymmetry": 0.69, "Vzz_axis": "at 18° to its shortest bond (to Nb)", "isotope": "93Nb", "quadrupole_coupling_size_MHz": 79.1, "highest_NQR_line_MHz": 12.7}}}, "structure": {"cell": {"a": 3.32, "b": 5.569, "c": 6.823, "alpha": 111.61, "beta": 88.81, "gamma": 105.11}, "sites": [["Sc", "1a", 0, 0, 0], ["Ta", "1b", 0, 0, 0.5], ["Nb", "2i", 0.3343, 0.6488, 0.17], ["Nb", "2i", 0.3332, 0.6527, 0.6456]], "relaxed_in": "r²SCAN", "starting_structure": "a calculated one from the Alexandria database"}, "ground_state": {"method": "r²SCAN", "program": "dft", "energy_above_hull_meV_per_atom": 102, "magnetic_order": "none"}, "notes_on_the_results": {"notes": ["By Löwdin's projections, Nb1's d orbitals hold 4.43 electrons, and dxy + dx²−y² − (dxz + dyz)/2 − dz² is −0.09, with z along the axis of Vzz; Nb2's d orbitals hold 4.46 electrons, and dxy + dx²−y² − (dxz + dyz)/2 − dz² is −0.14, with z along the axis of Vzz. These counts move charge from anions to cations, so they compare only between sites with like neighbours, and to about 0.03 electron. A positive imbalance makes Vzz more positive, but uneven p orbitals, which aren't counted, often outweigh it.", "At Sc and Ta, a coarser mesh of k-points may change the gradient by up to a quarter, or by 0.04 × 10²¹ V/m² where it is small.", "Where the asymmetry is near 1, Vzz's sign and axis say little."]}, "run_times": {"this_property": ["r²SCAN single point with electric field gradients, 2 runs (6 atoms): 21 s (1,760 k-points) and 44 s (4,125 k-points) on 16 vCPUs (AMD EPYC).", "r²SCAN single point (6 atoms, 864 k-points): 16 s on 16 vCPUs (AMD EPYC).", "Together these used 22 vCPU-minutes."]}}